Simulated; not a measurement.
{"formula": "Ba2AlNbO6", "space_group": "Fm-3m", "property": "effective masses", "method": {"name": "r²SCAN without spin–orbit coupling or phonons, as the bare bands' conductivity masses, averaged over each edge's carriers at 300 K", "program": "The DFT code and BoltzTraP2 26.3.1", "known_error": "In our tests against HSE06 with spin–orbit coupling, r²SCAN's mean masses were 8% off for the electrons of 12 semiconductors and 13% off for the holes of nine, which were mostly too light."}, "notes": ["The distance to the next band is the least at one k-point, among the states within 0.1 eV of the edge.", "The remaining notes are on the crystal's structure and ground state.", "In a wide-gap oxide of Ti, V, Nb, Ta, Mo or W, the gap in r²SCAN is typically 0 to 15% below the measured edge of absorption, by our tests."], "values": {"electron_mass_mₑ": 1.3, "electron_density_of_states_mass_mₑ": 7.5, "effective_density_of_conduction_states_at_300_K_per_cm3": 5.1e+20, "conduction_bottom_at": "Γ", "distance_to_the_next_conduction_band_eV": 0.0, "hole_mass_mₑ": 2.0, "hole_density_of_states_mass_mₑ": 6.7, "effective_density_of_valence_states_at_300_K_per_cm3": 4.3e+20, "valence_top_at": "Γ", "distance_to_the_next_valence_band_eV": 0.0}, "structure": {"cell": {"a": 7.976}, "sites": [["Ba", "8c", 0.25, 0.25, 0.25], ["Al", "4a", 0, 0, 0], ["Nb", "4b", 0.5, 0.5, 0.5], ["O", "24e", 0.2476, 0, 0]], "relaxed_in": "r²SCAN", "starting_structure": "a calculated one from the Alexandria database"}, "ground_state": {"method": "r²SCAN", "program": "dft", "energy_above_hull_meV_per_atom": 10, "magnetic_order": "none"}, "notes_on_the_results": {"notes": ["Three bands meet at the conduction bottom.", "Three bands meet at the valence top."]}, "run_times": {"this_property": ["r²SCAN single point with band energies, 4 runs (10 atoms, 4×4×4 k-mesh): from 8 s (bands at 22 k-points) to 15 s (bands at 117 k-points) on 4 vCPUs (AMD EPYC), summing to 39 s.", "r²SCAN single point with band energies, 3 runs (10 atoms, 4×4×4 k-mesh): from 11 s (bands at 241 k-points) to 13 s (bands at 320 k-points) on 16 vCPUs, summing to 35 s.", "BoltzTraP2, band interpolation and Boltzmann transport (10 atoms, 9 bands, 406 irreducible k-points): 20 s on 4 vCPUs (AMD EPYC).", "Together these used 13 vCPU-minutes."]}}